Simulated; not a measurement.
{"formula": "Ra2YbSbO6", "space_group": "Fm-3m", "property": "Bader charges", "method": {"name": "r²SCAN, with Bader's analysis of the density", "program": "our DFT code", "known_error": "In our tests on over 100 crystals, our DFT code's and VASP's mean charges of an element differed by 0.01 e in the median, and by about 0.3 e at most, in perchlorates, where our DFT code's match a calculation with all the electrons."}, "notes": ["A Bader charge is not an oxidation state: in a salt it's usually smaller, and in an alloy it also counts how the atoms share the space.", "Our own script averages the atoms' charges, and gives any maximum of the density on a bond between two like atoms of a non-metal or metalloid to those atoms.", "The values leave out spin–orbit coupling.", "The remaining notes are on the crystal's structure and ground state.", "Nearly all the compounds of Ra from which the hull is built are copies of like elements' compounds, so a missing competing phase is likelier than usual.", "r²SCAN binds trivalent Yb too weakly, by about 0.6 eV for each Yb atom beyond its usual error, and divalent YbCl₂ by 0.4, in our tests against measurement. It also puts Yb's filled 4f levels too high, which narrows the gap of a compound of divalent Yb or closes it.", "Beside the open 4f shell of trivalent Ce, Eu or Yb, the gap in r²SCAN usually opens at the 4f levels, and was 4 to 8 times too narrow in our tests on five oxides.", "r²SCAN can choose the wrong magnetic order, or give one to a crystal that really has none."], "caution": "The crystal's structure or ground state is in some doubt; see the notes after the results.", "values": {"mean_charges_e": {"Ra": 1.61, "Yb": 2.15, "Sb": 3.01, "O": -1.4}, "mean_basin_volumes_Å3": {"Ra": 24.8, "Yb": 11.9, "Sb": 8.9, "O": 13.6}}, "structure": {"cell": {"a": 8.472}, "sites": [["Ra", "8c", 0.25, 0.25, 0.25], ["Yb", "4a", 0, 0, 0], ["Sb", "4b", 0.5, 0.5, 0.5], ["O", "24e", 0.2628, 0, 0]], "relaxed_in": "r²SCAN", "starting_structure": "a guess, made by putting other elements into another crystal's structure, with its cell estimated from like compounds, by learned potentials and a fit to DFT's volumes"}, "ground_state": {"method": "r²SCAN", "program": "our DFT code", "energy_above_hull_meV_per_atom": 0, "magnetic_order": "antiferromagnetic", "kind_of_order_is_decided_in_this_method": false}, "notes_on_the_results": {"notes": ["The remaining notes are on the crystal's structure and ground state.", "The magnetic order is undecided, since the lowest states are too close to rank with confidence."]}, "run_times": {"this_property": ["Our DFT code, r²SCAN single point with Bader charges (20 atoms, 147 k-points, spin-polarised): 2.4 min on 16 vCPUs (Intel Xeon)."]}}